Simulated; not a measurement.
{"material": "amorphous SiO₂/largely crystalline HfO₂ with an oxide layer of 50% Ra and 50% Th", "family": "dipole layers between amorphous silica and largely crystalline hafnia", "design": {"dopant": "Ra", "codopant": "Th", "share": 50}, "added_cations_1e14_per_cm2": {"Ra": 3.63, "Th": 3.63}, "method": "Learned potentials made this structure. NEP89 quenched the two films, and PET-MAD relaxed them, and then, with every mass set to 25 u, melted the middle of the stack at 5000 K, held it at 3200 K for 4.5 ps, cooled it to 1400 K in 9 ps and then to 100 K, and relaxed it. r²SCAN at 500 eV (PAW, Γ point, dipole correction) then relaxed it for up to 12 steps, towards 0.12 eV/Å. Atoms tagged 0 stayed where the potentials put them, and those tagged 2 moved as one body. The undoped stacks' and crystalline oxides' values were calculated beforehand in the DFT code, with the same PAW files. A threshold shift is the vacuum step of a blank, which is the same stack with a layer of HfO₂, less this stack's.", "check_against_measurements": "This method missed its check: for six elements, differences between mean shifts were 0.32 V off, where 0.25 was allowed and predicting no change gives 0.44. That supports a large change's direction, and not its size. The other quantities are unchecked. No measured shift was compared for Ra. No measured shift was compared for Th.", "limits": "There is no silicon channel, gate metal or fixed charge, and the layer was put at the interface by hand. The potentials have no explicit long-range electrostatics. PET-MAD's energies favour large dipoles more than r²SCAN's do, so it probably exaggerates differences between layers. The slab's free faces can set its gap. The melt's height is fixed by an assumed volume for each oxide, which the added thickness mostly repeats.", "note": "This is one small glass. Its step scatters from glass to glass by 0.6 to 1.2 V, depending on the layer, so only the mean of many is a prediction. A state's shares are as the DFT code divides it among the atoms, and another division would give other shares.", "zero_of_the_shifts": "The blank only adds HfO₂ to HfO₂, which should shift nothing, yet its vacuum step lies 0.26 ± 0.05 V from that of the stack with no layer, for an unknown cause. So the zero of these shifts is unsure by about that much, and those from the blank were mostly more negative than the measured ones.", "threshold_shift_of_all_cells_V": {"mean": -0.759, "standard_error": 0.076, "cells": 128, "mean_from_the_stack_with_no_layer": -0.494}, "r2SCAN": {"vacuum_step_hafnia_less_silica_eV": -1.177, "slab_gap_eV": 3.835, "highest_filled_state_shares": {"O": 0.95, "Si": 0.0, "Hf": 0.04, "Ra": 0.0, "Th": 0.01}, "lowest_empty_state_shares": {"O": 0.41, "Si": 0.0, "Hf": 0.58, "Ra": 0.0, "Th": 0.0}, "threshold_shift_V": -0.1, "largest_force_left_eV_per_angstrom": 0.103, "dopants": {"Ra": {"effective_coordination_number": 5.99, "oxygen_bond_angstrom": 2.784, "share_of_its_oxygens_on_Si": 0.32, "share_of_its_oxygens_on_Hf": 0.64}, "Th": {"effective_coordination_number": 5.83, "oxygen_bond_angstrom": 2.344, "share_of_its_oxygens_on_Si": 0.39, "share_of_its_oxygens_on_Hf": 0.61}}, "Si_O_Si_bridges": 42, "oxygens_on_one_Si": 12, "O_O_bonds": 0}, "structure_from_the_learned_potentials": {"cell_angstrom": [10.5, 10.5, 30.0], "elements": "O O O O O O Si O Si Si Si O O O O O Si Si Si O O O O O O Si Si Si O O O Si O O O O Si O O O O Si O O O O Si Si O O Si Si O O Si O O O O O Si Si Si Si O O O Si O O O Si O O Hf O O Hf Hf Hf O O O Hf O O O O Hf O O O Hf O O Hf O O O O Hf O Hf O O Hf O O O O O O Hf Hf Hf O Hf Hf O O O Hf Hf O Hf O O O Hf O Hf O O O O O O O O Hf Hf O O Hf Ra Ra O Ra O O Th O Ra Th O Th O O O O Th O O O", "tags": "01000110010010111010110110011101111010000110111101110000110000011010101022221112112112212212212122211122122221112211111112221112121121212122221111111111111111111111", "positions_angstrom": [[2.609, 7.785, 8.296], [3.193, 9.49, 14.61], [5.663, 5.964, 8.513], [4.306, 8.141, 6.348], [8.296, 1.01, 6.184], [5.524, 1.968, 12.636], [9.34, 3.34, 11.721], [8.242, 5.737, 7.508], [5.286, 4.387, 8.447], [2.319, 5.736, 17.381], [10.488, 8.053, 6.462], [6.395, 3.799, 7.437], [3.267, 5.76, 11.265], [2.153, 3.563, 5.728], [4.925, 4.02, 9.984], [1.498, 9.928, 9.122], [2.106, 6.805, 11.772], [8.825, 5.439, 6.022], [1.347, 8.333, 9.022], [3.838, 4.085, 7.785], [0.792, 1.794, 9.922], [2.978, 7.738, 12.77], [0.274, 1.742, 6.018], [9.776, 3.535, 15.505], [7.959, 2.485, 11.487], [6.728, 1.001, 6.515], [0.624, 3.317, 6.262], [4.14, 1.629, 11.767], [7.947, 6.983, 9.708], [9.834, 9.933, 10.532], [6.477, 1.127, 8.142], [5.643, 0.269, 9.324], [0.793, 6.181, 12.416], [6.534, 9.992, 10.465], [7.522, 8.217, 12.292], [6.797, 8.0, 7.532], [0.747, 3.34, 9.401], [1.538, 8.068, 5.944], [9.853, 0.628, 8.212], [2.889, 5.972, 6.272], [6.051, 10.086, 6.091], [4.105, 8.502, 13.694], [1.182, 6.215, 18.42], [4.785, 4.361, 5.368], [4.597, 1.153, 10.256], [2.117, 4.049, 9.806], [3.456, 4.28, 10.657], [0.204, 0.327, 9.522], [9.567, 6.902, 5.724], [10.02, 3.904, 10.379], [7.128, 1.778, 12.729], [9.211, 3.276, 14.069], [9.976, 4.324, 5.692], [4.895, 9.647, 8.412], [7.15, 6.618, 8.325], [6.222, 2.207, 5.531], [5.038, 7.542, 14.633], [1.356, 7.659, 10.509], [7.487, 4.775, 5.259], [0.604, 3.731, 7.816], [3.409, 4.463, 6.251], [5.507, 8.925, 7.094], [6.265, 3.812, 5.817], [6.593, 9.496, 12.04], [3.01, 0.82, 12.552], [0.049, 7.833, 8.114], [10.167, 2.431, 12.92], [2.859, 7.511, 6.712], [5.106, 9.287, 12.647], [9.984, 9.557, 6.113], [7.383, 0.202, 12.822], [9.77, 0.587, 6.605], [8.908, 3.682, 22.727], [1.915, 8.933, 22.734], [7.159, 10.347, 23.213], [3.659, 1.287, 24.741], [3.704, 5.466, 18.238], [3.547, 3.317, 18.613], [1.732, 2.138, 20.761], [5.41, 2.434, 24.315], [5.435, 4.454, 15.474], [7.746, 2.381, 20.202], [3.664, 8.978, 24.692], [1.847, 9.0, 20.576], [3.63, 5.226, 21.123], [1.912, 6.212, 22.925], [7.161, 6.538, 24.737], [0.418, 7.586, 20.867], [7.16, 5.097, 23.211], [1.911, 3.684, 22.73], [0.066, 5.012, 21.188], [5.413, 3.68, 22.728], [3.66, 10.346, 23.216], [6.796, 7.784, 20.814], [8.91, 8.931, 22.731], [10.214, 9.431, 17.715], [0.162, 6.538, 24.739], [5.409, 0.96, 22.927], [7.161, 1.288, 24.737], [9.069, 9.266, 19.532], [8.505, 6.011, 17.685], [9.401, 7.688, 17.272], [8.909, 2.435, 24.312], [3.662, 3.729, 24.686], [5.125, 8.601, 18.932], [1.913, 7.682, 24.317], [1.911, 0.961, 22.926], [0.16, 1.289, 24.739], [3.662, 6.536, 24.737], [3.72, 2.5, 20.618], [2.035, 4.114, 17.022], [3.556, 10.147, 21.084], [0.16, 10.348, 23.215], [3.661, 5.097, 23.211], [8.814, 7.831, 20.843], [0.379, 9.616, 15.86], [5.771, 2.73, 20.751], [6.038, 6.206, 15.774], [8.685, 6.178, 19.706], [2.009, 1.596, 18.798], [1.405, 1.65, 15.575], [5.411, 7.684, 24.313], [1.911, 2.434, 24.315], [0.16, 8.979, 24.69], [5.522, 9.696, 20.476], [3.058, 7.491, 20.229], [7.011, 4.71, 21.107], [8.91, 0.958, 22.924], [1.751, 5.857, 20.375], [5.409, 8.932, 22.728], [9.018, 0.76, 20.229], [7.367, 10.396, 21.174], [5.411, 6.209, 22.922], [0.407, 0.15, 21.078], [7.158, 8.98, 24.687], [5.473, 3.837, 19.146], [7.161, 3.731, 24.689], [5.593, 0.98, 19.597], [0.158, 3.73, 24.686], [0.16, 5.098, 23.212], [8.911, 7.684, 24.316], [8.911, 6.21, 22.925], [1.425, 9.337, 18.626], [8.892, 4.146, 20.408], [6.737, 2.602, 16.983], [3.597, 10.084, 17.248], [8.98, 4.464, 12.901], [0.119, 7.017, 14.871], [1.778, 3.898, 19.646], [7.973, 5.948, 15.665], [9.38, 7.851, 11.238], [10.233, 2.471, 20.279], [3.133, 3.655, 14.615], [5.269, 6.362, 19.906], [9.442, 0.848, 18.132], [0.378, 2.619, 17.479], [3.472, 3.148, 11.81], [2.465, 6.505, 16.006], [9.051, 4.093, 18.242], [7.768, 2.44, 14.109], [1.223, 0.094, 13.92], [6.5, 6.252, 17.768], [0.036, 8.928, 13.052], [4.202, 2.257, 17.079]]}, "structure_after_r2SCAN": {"cell_angstrom": [10.5, 10.5, 30.0], "elements": "O O O O O O Si O Si Si Si O O O O O Si Si Si O O O O O O Si Si Si O O O Si O O O O Si O O O O Si O O O O Si Si O O Si Si O O Si O O O O O Si Si Si Si O O O Si O O O Si O O Hf O O Hf Hf Hf O O O Hf O O O O Hf O O O Hf O O Hf O O O O Hf O Hf O O Hf O O O O O O Hf Hf Hf O Hf Hf O O O Hf Hf O Hf O O O Hf O Hf O O O O O O O O Hf Hf O O Hf Ra Ra O Ra O O Th O Ra Th O Th O O O O Th O O O", "tags": "01000110010010111010110110011101111010000110111101110000110000011010101022221112112112212212212122211122122221112211111112221112121121212122221111111111111111111111", "positions_angstrom": [[2.609, 7.785, 8.296], [3.108, 9.61, 14.499], [5.663, 5.964, 8.513], [4.306, 8.141, 6.348], [8.296, 1.01, 6.184], [5.319, 1.933, 12.561], [9.125, 3.323, 11.588], [8.242, 5.737, 7.508], [5.286, 4.387, 8.447], [2.053, 5.596, 17.11], [10.488, 8.053, 6.462], [6.395, 3.799, 7.437], [3.267, 5.828, 11.294], [2.153, 3.563, 5.728], [4.87, 4.064, 9.982], [1.517, 9.957, 9.022], [2.026, 6.826, 11.712], [8.825, 5.439, 6.022], [1.346, 8.366, 8.995], [3.838, 4.085, 7.785], [0.931, 1.838, 9.838], [2.762, 7.885, 12.687], [0.274, 1.742, 6.018], [9.626, 3.695, 15.308], [7.722, 2.495, 11.369], [6.728, 1.001, 6.515], [0.624, 3.317, 6.262], [3.958, 1.622, 11.648], [7.915, 6.961, 9.702], [9.947, 10.069, 10.589], [6.477, 1.127, 8.142], [5.603, 0.3, 9.307], [0.705, 6.132, 12.249], [6.503, 10.078, 10.456], [7.424, 8.255, 12.222], [6.797, 8.0, 7.532], [0.733, 3.384, 9.394], [1.538, 8.068, 5.944], [9.853, 0.628, 8.212], [2.889, 5.972, 6.272], [6.051, 10.086, 6.091], [3.955, 8.578, 13.583], [0.896, 6.119, 18.116], [4.785, 4.361, 5.368], [4.494, 1.177, 10.15], [2.01, 4.258, 9.802], [3.39, 4.354, 10.634], [0.271, 0.388, 9.5], [9.567, 6.902, 5.724], [9.879, 3.8, 10.258], [6.927, 1.813, 12.652], [8.994, 3.35, 13.919], [9.976, 4.324, 5.692], [4.895, 9.647, 8.412], [7.15, 6.618, 8.325], [6.222, 2.207, 5.531], [4.842, 7.563, 14.478], [1.33, 7.72, 10.469], [7.487, 4.775, 5.259], [0.604, 3.731, 7.816], [3.409, 4.463, 6.251], [5.507, 8.925, 7.094], [6.265, 3.812, 5.817], [6.499, 9.529, 12.016], [2.797, 0.808, 12.366], [0.049, 7.833, 8.114], [9.919, 2.438, 12.8], [2.859, 7.511, 6.712], [4.98, 9.333, 12.536], [9.984, 9.557, 6.113], [7.236, 0.247, 12.845], [9.77, 0.587, 6.605], [8.612, 3.632, 22.468], [1.619, 8.883, 22.475], [6.862, 10.297, 22.954], [3.362, 1.237, 24.483], [3.404, 5.394, 18.028], [3.267, 3.216, 18.365], [1.445, 2.077, 20.521], [5.114, 2.384, 24.056], [5.186, 4.367, 15.256], [7.453, 2.313, 19.924], [3.368, 8.928, 24.434], [1.554, 8.921, 20.32], [3.346, 5.169, 20.875], [1.615, 6.161, 22.666], [6.865, 6.488, 24.478], [0.127, 7.513, 20.619], [6.864, 5.047, 22.952], [1.615, 3.633, 22.471], [-0.236, 4.953, 20.93], [5.117, 3.63, 22.47], [3.364, 10.296, 22.957], [6.511, 7.739, 20.602], [8.614, 8.881, 22.472], [9.916, 9.329, 17.45], [-0.134, 6.487, 24.48], [5.113, 0.91, 22.668], [6.864, 1.238, 24.478], [8.758, 9.192, 19.288], [8.188, 5.928, 17.441], [9.091, 7.598, 17.037], [8.613, 2.384, 24.054], [3.366, 3.679, 24.428], [4.848, 8.515, 18.719], [1.616, 7.632, 24.058], [1.615, 0.911, 22.667], [-0.136, 1.239, 24.481], [3.366, 6.486, 24.479], [3.441, 2.415, 20.394], [1.79, 3.961, 16.851], [3.259, 10.078, 20.834], [-0.136, 10.298, 22.956], [3.365, 5.047, 22.952], [8.519, 7.753, 20.592], [0.208, 9.458, 15.658], [5.484, 2.667, 20.495], [5.75, 6.116, 15.546], [8.369, 6.107, 19.463], [1.737, 1.533, 18.572], [1.03, 1.557, 15.394], [5.115, 7.633, 24.054], [1.614, 2.384, 24.056], [-0.136, 8.929, 24.432], [5.236, 9.638, 20.231], [2.752, 7.417, 19.967], [6.721, 4.647, 20.864], [8.614, 0.908, 22.666], [1.459, 5.786, 20.085], [5.113, 8.881, 22.469], [8.723, 0.689, 19.949], [7.076, 10.363, 20.926], [5.115, 6.159, 22.664], [0.102, 0.082, 20.834], [6.862, 8.93, 24.428], [5.185, 3.758, 18.904], [6.864, 3.681, 24.43], [5.302, 0.904, 19.335], [-0.139, 3.68, 24.427], [-0.136, 5.048, 22.953], [8.615, 7.633, 24.057], [8.615, 6.16, 22.666], [1.091, 9.267, 18.41], [8.601, 4.074, 20.142], [6.488, 2.472, 16.83], [3.283, 10.086, 17.116], [8.776, 4.502, 12.718], [-0.182, 6.785, 14.69], [1.501, 3.826, 19.445], [7.68, 5.83, 15.443], [9.336, 7.916, 11.197], [9.941, 2.398, 19.999], [2.912, 3.476, 14.472], [4.981, 6.302, 19.637], [9.126, 0.756, 17.843], [0.075, 2.533, 17.235], [3.315, 3.151, 11.696], [2.23, 6.238, 15.678], [8.746, 4.016, 18.004], [7.548, 2.534, 14.014], [1.041, -0.027, 13.788], [6.195, 6.176, 17.539], [-0.176, 8.801, 12.96], [3.932, 2.191, 16.842]]}, "run_times": ["melt and quench of 2 cells with the learned potential PET-MAD, 64 runs (164 atoms): 2,146 to 8,077 s each on 4 vCPUs (AMD EPYC, Intel Xeon).", "r²SCAN relaxation, 128 runs (164 atoms): 296 to 2,464 s each on 16 vCPUs (AMD EPYC, Intel Xeon).", "HSE06 single point, 4 runs (164 atoms): 992 to 1,272 s each on 16 vCPUs (Intel Xeon)."]}